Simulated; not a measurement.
{"formula": "Cs3LaBr6", "space_group": "C2/c", "property": "band gap under pressure", "method": {"name": "r²SCAN+rVV10, from cells of slightly less and more volume with the shape and atoms relaxed, at 0 K", "program": "dft", "known_error": "In our tests of r²SCAN on nine mostly stiff crystals without moments, the gap's dE/d ln V was on average 1.0 eV from the measured one and its dE/dP 7 meV per GPa, though a soft crystal's error per GPa can be many times that."}, "notes": ["The remaining notes are on the crystal's structure and ground state.", "The gap of a halide in r²SCAN+rVV10 is typically 25 to 35% too narrow, by our tests."], "caution": "Some of these results are doubtful; see the notes after them.", "values": {"gap_slope_with_pressure_meV_per_GPa": -39.6, "gap_slope_with_log_volume_eV": 0.58, "least_direct_gap_slope_with_log_volume_eV": 0.54, "hydrostatic_bulk_modulus_GPa": 14.7}, "structure": {"cell": {"a": 28.416, "b": 8.59, "c": 13.624, "beta": 98.93}, "sites": [["Cs", "8f", 0.049, 0.2054, 0.9221], ["Cs", "8f", 0.1565, 0.1835, 0.6449], ["Cs", "8f", 0.159, 0.3238, 0.2961], ["La", "4c", 0.25, 0.25, 0], ["La", "4e", 0, 0.2985, 0.25], ["Br", "8f", 0.058, 0.2597, 0.4433], ["Br", "8f", 0.0606, 0.0561, 0.1798], ["Br", "8f", 0.0599, 0.444, 0.6991], ["Br", "8f", 0.1725, 0.038, 0.9171], ["Br", "8f", 0.17, 0.4511, 0.0308], ["Br", "8f", 0.2495, 0.1085, 0.197]], "relaxed_in": "r²SCAN+rVV10", "starting_structure": "a calculated one from the Materials Project"}, "ground_state": {"method": "r²SCAN+rVV10", "program": "dft", "energy_above_hull_meV_per_atom": 16, "band_gap_eV": 4.4, "magnetic_order": "none"}, "notes_on_the_results": {"notes": ["With 2% less and more volume (steps of 0.02 in ln V), and the shape and atoms relaxed, the pressure changes by +0.31 and −0.28 GPa, which is a bulk modulus of 14.7 GPa. Each 1% of volume changes a by 0.25%, b by 0.33% and c by 0.42%, and the angles too.", "The r²SCAN+rVV10 gap changes by −10 meV when squeezed and by +13 meV when stretched, so dE/d ln V is 0.58 eV and dE/dP is −39.6 meV per GPa.", "The least direct gap changes by −9 meV when squeezed and by +13 meV when stretched, so its dE/d ln V is 0.54 eV and its dE/dP is −36.3 meV per GPa.", "Its elastic constants didn't settle whether the structure is mechanically stable, and these results are for it with its symmetry kept.", "A slope of under 1 eV in the volume is within the method's error, so even its sign is unsure.", "The remaining notes are on the crystal's structure and ground state.", "Another structure of this formula, one built by analogy with a form of Cs₃LaI₆, in space group P4_2/m, lies 5 meV per atom below the crystal."]}, "run_times": {"this_property": ["r²SCAN+rVV10 relaxation in a fixed cell, 7 runs (40 atoms, 24 k-points): from 37 s (1 step) to 1.9 min (5 steps) on 16 vCPUs (Intel Xeon), summing to 8.7 min.", "r²SCAN+rVV10 single point with band energies, 3 runs (40 atoms, 6 k-points, bands at 34 k-points): 46 to 64 s each on 16 vCPUs (Intel Xeon), summing to 2.7 min.", "Together these used 3.0 vCPU-hours."]}}